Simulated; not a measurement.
{"formula": "Sr2NiReO6", "space_group": "I4/m", "property": "relaxed structure and formation energy", "method": {"name": "r²SCAN+U (U = 2.4 eV on Ni)", "program": "dft", "known_error": "On oxides and halides with a U in our tests, it missed measured formation enthalpies by 0.03 eV per atom and volumes by 1% on average."}, "notes": ["A learned potential took the relaxation's first steps, and DFT finished it. No distortion of lower symmetry was looked for, except any that an order of spins or orbitals brings, so the crystal may be unstable against one.", "The values with spin–orbit coupling rest on a further run, with no atom moved and the spins started along c. All the others leave it out.", "The hull is built from a list of measured and predicted phases of these elements, in the same method. Most of those were relaxed by a learned potential and then loosely by DFT, which in a few left the potential's cell as it was.", "The energies of the metals with a U, and of O₂, F₂ and Cl₂, each have a shift that is fitted to measured formation enthalpies.", "The states at the Fermi level are averaged over about 0.1 eV.", "A label such as O1 counts that element's sites, in the structure's order.", "Our list of phases has no other structure of this formula, so none was compared.", "The magnetic orders were compared without spin–orbit coupling, which is strong on Re, and can change which is lowest.", "r²SCAN+U can choose the wrong magnetic order, or give one to a crystal that really has none."], "caution": "Some of these results are doubtful; see the notes after them.", "structure": {"cell": {"a": 5.514, "c": 8.014}, "sites": [["Sr", "4d", 0, 0.5, 0.25], ["Ni", "2a", 0, 0, 0], ["Re", "2b", 0, 0, 0.5], ["O", "4e", 0, 0, 0.2578], ["O", "8h", 0.2225, 0.2957, 0]], "relaxed_in": "r²SCAN+U (U = 2.4 eV on Ni)", "before_relaxation": {"source": "a measured one from the Crystallography Open Database", "space_group": "I4/m", "cell": {"a": 5.545, "c": 7.918}, "sites": [["Sr", "4d", 0, 0.5, 0.25], ["Ni", "2a", 0, 0, 0], ["Re", "2b", 0, 0, 0.5], ["O", "4e", 0, 0, 0.2571], ["O", "8h", 0.2277, 0.2861, 0]]}}, "values": {"formation_energy_eV_per_atom": -2.414, "energy_above_hull_meV_per_atom": 8, "band_gap_eV": 0.0, "states_at_fermi_level_per_eV_per_atom": 0.4, "unenhanced_sommerfeld_coefficient_mJ_per_K2_per_mol_of_atoms": 0.93, "density_g_per_cm3": 7.03, "volume_Å3_per_atom": 12.18, "magnetic_order": "ferromagnetic", "kind_of_order_is_decided_in_this_method": false, "net_moment_μB_per_formula_unit": 3.0, "formation_energy_with_spin_orbit_eV_per_atom": -2.413, "band_gap_with_spin_orbit_eV": 0.0, "states_at_fermi_level_with_spin_orbit_per_eV_per_atom": 0.33, "dimensions_of_bonding": 3, "is_polar": false, "nearest_neighbours_Å": {"Re–O": 1.9, "Ni–O": 2.04, "Sr–O": 2.61}, "neighbours": {"Sr": "12 O (4 at 2.61, 4 at 2.76 and 4 at 3.00 Å) [SrO₁₂ cuboctahedron]", "Ni": "6 O (4 at 2.04 and 2 at 2.07 Å) [NiO₆ octahedron]", "Re": "6 O (4 at 1.90 and 2 at 1.94 Å) [ReO₆ octahedron]", "O1": "1 Re at 1.94 Å, 1 Ni at 2.07 Å (Re–O–Ni 180°) and 4 Sr at 2.76 Å", "O2": "1 Re at 1.90 Å, 1 Ni at 2.04 Å (Re–O–Ni 163°) and 4 Sr (2 at 2.61 and 2 at 3.00 Å)"}, "shortest_distances_of_other_pairs_Å": {"Sr–Ni": 3.41, "Sr–Re": 3.41, "Sr–Sr": 3.9, "Ni–Re": 3.9}, "lowest_mixture_of_other_formulas": [{"formula": "Sr4NiRe2O12", "space_group": "R-3m", "share_of_atoms": 0.95, "formation_energy_eV_per_atom": -2.549, "structure_is_from": "the Materials Project"}, {"formula": "Ni", "share_of_atoms": 0.05}], "energy_above_that_mixture_meV_per_atom": 8}, "measured": ["Measured at an unlisted temperature: a = 5.545 Å and c = 7.918 Å (European Journal of Inorganic Chemistry, page 588, 2008; COD 4031262). The relaxed volume is 0.1% larger. In the measured cell, the relaxed fractional coordinates put every atom within 0.07 Å of its measured place.", "Measured: volume 12.17 Å³/atom (diffraction)."], "notes_on_the_results": {"notes": ["The formation energy is relative to fcc Sr (ferromagnetic in r²SCAN+U, unlike the real metal; the moments lower it by about 8 meV per atom), Ni's fitted energy, hcp Re and O₂'s fitted energy.", "The relaxed crystal is itself among the listed phases, one from the Materials Project, and the Materials Project or the COD lists a sample in its space group.", "The lowest calculated mixture of competing phases rests on the fitted energy of Ni, with which that metal's compounds are usually off by 0.1 eV for each of its atoms, and seldom by over 0.3. Alloys and other metal-rich compounds of Ni are left out in r²SCAN+U, and one of them might lower the mixture.", "The magnetic order is undecided, since the lowest states are too close to rank with confidence.", "The Re ions lie on a symmetry axis and, by a rough count from the net moment, may have their d level partly filled. Uniform strains that split it led to no clearly lower state, but no run started from a Jahn–Teller distortion that alternates from ion to ion. So r²SCAN+U could have missed a gap that needs such a distortion, or an order of the orbitals or charges.", "Occupations of the d shells' natural orbitals, out of 1 for each spin, with U = 2.4 eV on Ni: Ni, majority 1.00 × 2, 0.99 × 3 and minority 0.99 × 3, 0.14, 0.13.", "The electrons with a U may settle in several states, and this is the lowest that a search found in this cell.", "The crystal comes out as a metal with its U, which suits insulators: a U favours moments, and an order of charges or orbitals that would open a gap can be missed."]}, "run_times": {"relaxation_and_ground_state": ["r²SCAN+U single point, 13 runs (10 atoms): from 7 s (6×6×6 k-mesh, light settings) to 24 s (4×4×4 k-mesh, spin-polarised) on 4 vCPUs, summing to 2.8 min.", "r²SCAN+U single point, 9 runs (spin-polarised): from 7 s (20 atoms, 108 k-points, light settings) to 99 s (40 atoms, 64 k-points, light settings) on 16 vCPUs, summing to 5.0 min.", "r²SCAN+U search for the lowest filling of the orbitals, 2 runs (10 atoms, 3×3×3 k-mesh, spin-polarised, light settings): 6 to 24 s each on 4 vCPUs (AMD EPYC).", "r²SCAN+U relaxation, 3 runs (spin-polarised): from 34 s (10 atoms, 300 k-points, 6 steps) to 3.0 min (20 atoms, 72 k-points, 15 steps) on 16 vCPUs (AMD EPYC), summing to 5.6 min.", "r²SCAN+U single point with band energies, 2 runs (10 atoms, 864 k-points, spin-polarised): 12 s (bands at 6 k-points) and 19 s (bands at 242 k-points) on 16 vCPUs (AMD EPYC).", "r²SCAN+U single point with density of states (10 atoms, 6×6×6 k-mesh, 12×12×12 k-mesh for the density of states, spin-polarised): 9 s on 16 vCPUs (AMD EPYC).", "r²SCAN+U+SOC single point with density of states (10 atoms, 6×6×6 k-mesh, 12×12×12 k-mesh for the density of states): 53 s on 16 vCPUs (AMD EPYC).", "Together these used 3.5 vCPU-hours."]}}